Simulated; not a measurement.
{"formula": "RaC2O4·H2O", "space_group": "C2/m", "property": "electric field gradients and quadrupole couplings", "method": {"name": "r²SCAN", "program": "dft", "known_error": "In our tests on 74 crystals, 83 quadrupole couplings of various elements lay typically 10% from the measured ones, and within 25% four times in five, though small ones can be far off."}, "notes": ["The gradients are for atoms at rest. Vzz is the tensor's principal value of largest size. A coupling is the size of eQVzz/h, for the isotope's tabulated quadrupole moment Q (Stone, IAEA, INDC(NDS)-0833, 2021). A site's number counts its element's sites in the structure's order.", "We haven't compared a gradient at Ra with measurement, so the known error doesn't cover it.", "Our tests had no ²H. Where water or a CH₃, NH₃ or NH₄ group turns, a measured coupling is an average, and can be far smaller.", "The values leave out spin–orbit coupling.", "The remaining notes are on the crystal's structure and ground state.", "Nearly all the compounds of Ra from which the hull is built are copies of like elements' compounds, so a missing competing phase is likelier than usual.", "The gap in r²SCAN is typically 20 to 30% too narrow, by our tests."], "caution": "Some of these results are doubtful; see the notes after them.", "structure": {"cell": {"a": 10.464, "b": 8.018, "c": 7.049, "beta": 122.44}, "sites": [["Ra", "4i", 0.217, 0, 0.3177], ["H", "8j", 0.0484, 0.3989, 0.8296], ["C", "8j", 0.1365, 0.0981, 0.7617], ["O", "4i", 0.4755, 0, 0.2607], ["O", "8j", 0.0883, 0.167, 0.8719], ["O", "8j", 0.1823, 0.1686, 0.6505]], "relaxed_in": "r²SCAN", "starting_structure": "a guess, made by putting other elements into another crystal's structure, with its cell estimated from like compounds, by learned potentials and a fit to DFT's volumes"}, "values": {"sites": {"Ra": {"Vzz_1e21_V_per_m2": 5.43, "asymmetry": 0.52}, "H": {"Vzz_1e21_V_per_m2": 3.64, "asymmetry": 0.09, "isotope": "2H", "quadrupole_coupling_size_MHz": 0.252, "highest_NQR_line_MHz": 0.194}, "C": {"Vzz_1e21_V_per_m2": 3.76, "asymmetry": 0.24}, "O1": {"Vzz_1e21_V_per_m2": -13.1, "asymmetry": 0.96, "Vzz_axis": "at 90° to the line to its nearest atom, an H", "isotope": "17O", "quadrupole_coupling_size_MHz": 8.1, "highest_NQR_line_MHz": 2.16}, "O2": {"Vzz_1e21_V_per_m2": -13.1, "asymmetry": 0.43, "Vzz_axis": "at 89° to its shortest bond (to C)", "isotope": "17O", "quadrupole_coupling_size_MHz": 8.14, "highest_NQR_line_MHz": 2.36}, "O3": {"Vzz_1e21_V_per_m2": -13.3, "asymmetry": 0.42, "Vzz_axis": "at 90° to its shortest bond (to C)", "isotope": "17O", "quadrupole_coupling_size_MHz": 8.24, "highest_NQR_line_MHz": 2.39}}}, "ground_state": {"method": "r²SCAN", "program": "dft", "energy_above_hull_meV_per_atom": 44, "magnetic_order": "none"}, "notes_on_the_results": {"notes": ["By Löwdin's projections, O1's p orbital along the axis of Vzz holds 1.90 electrons, and the two across it 1.57 each on average; O2's p orbital along the axis of Vzz holds 1.81 electrons, and the two across it 1.50 each on average; O3's p orbital along the axis of Vzz holds 1.81 electrons, and the two across it 1.50 each on average. These counts move charge from anions to cations, so they compare only between sites with like neighbours, and to about 0.03 electron. In our tests such counts followed large changes of a gradient, but not always those of about 10%.", "Where the asymmetry is near 1, Vzz's sign and axis say little."]}, "run_times": {"this_property": ["r²SCAN single point with electric field gradients (20 atoms, 150 k-points): 13 s on 16 vCPUs (Intel Xeon).", "r²SCAN single point (20 atoms, 150 k-points): 17 s on 16 vCPUs (Intel Xeon).", "Together these used 8.0 vCPU-minutes."]}}